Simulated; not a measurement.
{"formula": "Mn2Rh4Ir3", "space_group": "C2/m", "property": "relaxed structure and formation energy", "method": {"name": "r²SCAN", "program": "dft", "known_error": "On magnetic metals in our tests, it missed measured formation enthalpies by 0.08 eV per atom and volumes by 2% on average. Its competing phases and elements may have used any of our builds. Put on one zero, their energies agreed within 0.13 meV per atom in nine of ten, but about one magnetic run in fifty ended in another state."}, "notes": ["A learned potential took the relaxation's first steps, and DFT finished it. No distortion of lower symmetry was looked for, except any that an order of spins or orbitals brings, so the crystal may be unstable against one.", "The values with spin–orbit coupling rest on a further run, with no atom moved and the spins started along c. All the others leave it out.", "The hull is built from a list of measured and predicted phases of these elements, in the same method. Most of those were relaxed by a learned potential and then loosely by DFT, which in a few left the potential's cell as it was.", "In our tests the cohesive energies of 22 transition metals missed by 0.4 eV per atom on average, and a compound carries its elements' errors in proportion.", "The states at the Fermi level are averaged over about 0.1 eV.", "A label such as Rh1 counts that element's sites, in the structure's order.", "The formation energy is relative to antiferromagnetic δ-Mn (lower in r²SCAN than its usual form), fcc Rh and fcc Ir.", "Our list of phases has no other structure of this formula, so none was compared.", "r²SCAN can give a metal moments that are too large, or that the real one lacks, and can choose the wrong order."], "structure": {"cell": {"a": 8.518, "b": 3.817, "c": 8.071, "beta": 108.54}, "sites": [["Mn", "4i", 0.3346, 0, 0.779], ["Rh", "4i", -0.0017, 0, 0.3306], ["Rh", "4i", 0.3341, 0, 0.1108], ["Ir", "2a", 0, 0, 0], ["Ir", "4i", 0.3351, 0, 0.4492]], "relaxed_in": "r²SCAN", "before_relaxation": {"source": "a calculated one from the Alexandria database", "space_group": "C2/m", "cell": {"a": 8.564, "b": 3.833, "c": 8.096, "beta": 108.62}, "sites": [["Mn", "4i", 0.3343, 0, 0.7782], ["Rh", "4i", 0.0001, 0, 0.3312], ["Rh", "4i", 0.3335, 0, 0.11], ["Ir", "2a", 0, 0, 0], ["Ir", "4i", 0.3339, 0, 0.4465]]}}, "values": {"formation_energy_eV_per_atom": -0.214, "energy_above_hull_meV_per_atom": 8, "cohesive_energy_eV_per_atom": 5.72, "band_gap_eV": 0.0, "states_at_fermi_level_per_eV_per_atom": 0.94, "unenhanced_sommerfeld_coefficient_mJ_per_K2_per_mol_of_atoms": 2.22, "density_g_per_cm3": 14.66, "volume_Å3_per_atom": 13.82, "magnetic_order": "antiferromagnetic", "kind_of_order_is_decided_in_this_method": true, "net_moment_μB_per_formula_unit": 0.0, "formation_energy_with_spin_orbit_eV_per_atom": -0.221, "band_gap_with_spin_orbit_eV": 0.0, "states_at_fermi_level_with_spin_orbit_per_eV_per_atom": 0.93, "dimensions_of_bonding": 3, "is_polar": false, "nearest_neighbours_Å": {"Mn–Ir": 2.66, "Rh–Ir": 2.67, "Mn–Rh": 2.68}, "neighbours": {"Mn": "5 Ir (1 at 2.66, 2 at 2.69 and 2 at 2.73 Å) and 7 Rh (2 at 2.68, 3 at 2.69 and 2 at 2.70 Å) [cuboctahedron]", "Rh1": "6 Ir at 2.67 to 2.72 Å, 3 Rh (2 at 2.68 and 1 at 2.73 Å) and 3 Mn at 2.69 Å [cuboctahedron]", "Rh2": "4 Mn (2 at 2.68 and 2 at 2.70 Å), 4 Rh (2 at 2.68 and 2 at 2.70 Å) and 4 Ir (2 at 2.69, 1 at 2.70 and 1 at 2.73 Å) [cuboctahedron]", "Ir1": "8 Rh (2 at 2.67, 4 at 2.69 and 2 at 2.70 Å) and 4 Mn at 2.69 Å [cuboctahedron]", "Ir2": "3 Mn (1 at 2.66 and 2 at 2.73 Å), 3 Ir (1 at 2.67 and 2 at 2.68 Å) and 6 Rh at 2.69 to 2.73 Å [cuboctahedron]"}, "shortest_distances_of_other_pairs_Å": {"Mn–Mn": 3.78}, "lowest_mixture_of_other_formulas": [{"formula": "Rh2Ir", "space_group": "Immm", "share_of_atoms": 0.407, "formation_energy_eV_per_atom": -0.025, "structure_is_from": "Alexandria"}, {"formula": "MnIr", "space_group": "P4/mmm", "share_of_atoms": 0.395, "formation_energy_eV_per_atom": -0.471, "structure_is_by_analogy": true}, {"formula": "MnRh7", "space_group": "Fm-3m", "share_of_atoms": 0.198, "formation_energy_eV_per_atom": -0.129, "structure_is_by_analogy": true}], "energy_above_that_mixture_meV_per_atom": 8}, "run_times": {"relaxation_and_ground_state": ["The learned potential PET-OMat, first guess at the structure, which DFT may not use (9 atoms): 8 s on 4 vCPUs (Intel Xeon).", "r²SCAN single point (9 atoms, 72 k-points, spin-polarised): 14 s on 4 vCPUs (AMD EPYC).", "r²SCAN single point, 14 runs (spin-polarised): from 10 s (9 atoms, 384 k-points, light settings) to 56 s (18 atoms, 350 k-points) on 16 vCPUs, summing to 5.8 min.", "r²SCAN relaxation, 2 runs (spin-polarised): 19 s (18 atoms, 150 k-points, 5 steps) and 29 s (9 atoms, 320 k-points, 6 steps) on 16 vCPUs (AMD EPYC).", "r²SCAN single point with band energies (18 atoms, 350 k-points, bands at 286 k-points, spin-polarised): 80 s on 16 vCPUs (AMD EPYC).", "r²SCAN single point with density of states (18 atoms, 72 k-points, 576-point k-mesh for the density of states, spin-polarised): 32 s on 16 vCPUs (AMD EPYC).", "r²SCAN+SOC single point with density of states (18 atoms, 72 k-points, 576-point k-mesh for the density of states): 2.1 min on 16 vCPUs (AMD EPYC).", "Together these used 2.8 vCPU-hours."]}}